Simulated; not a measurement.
{"formula": "BiZnO2Cl", "space_group": "P2_1/m", "property": "refractive index and optical absorption", "method": {"name": "r²SCAN with spin–orbit coupling, by independent particles, with the shift that would give HSE06's gap without the coupling, and without excitons, local fields or phonons", "program": "dft", "known_error": "In our tests it missed 15 measured gaps of compounds of Tl, Pb or Bi by 0.4 eV on average, mostly too low, and eight refractive indices were 4% too high."}, "notes": ["Each transition is smeared by 0.1 eV, which limits how well an onset is placed.", "Local fields would lower the index and the absorption most for light polarised perpendicular to its layers. In our tests on four layered semiconductors, that index less the one within the layers was 0.2 to 0.6 too high, so a large birefringence may be half the real one, and a small one many times too small or of the wrong sign.", "The remaining notes are on the crystal's structure and ground state.", "Without spin–orbit coupling, a wide gap in r²SCAN+rVV10 of an oxide of Bi is typically within about 10% of the measured edge of absorption.", "With spin–orbit coupling a gap in r²SCAN+rVV10 is usually too narrow, so it needn't be nearer the real one than the gap without."], "values": {"refractive_index_at_long_wavelengths": 2.07, "electronic_permittivity": 4.26, "refractive_index_at_589_nm": 2.13, "refractive_index_at_589_nm_by_polarisation": {"at 22° from a": 2.08, "along b": 2.15, "at 21° from c": 2.15}, "birefringence_at_long_wavelengths": 0.066, "birefringence_at_589_nm": 0.077, "abbe_number": 24, "onset_of_direct_absorption_at_1_per_μm_eV": 4.7, "onset_above_band_gap_eV": 0.4, "onset_of_direct_absorption_at_10_per_μm_eV": 4.79, "direct_absorption_at_589_nm_per_μm": 0, "efficiency_of_an_ideal_solar_cell_0.5_μm_thick_by_direct_absorption_percent": 0.0}, "structure": {"cell": {"a": 6.048, "b": 4.112, "c": 7.127, "beta": 88.94}, "sites": [["Bi", "2e", 0.2068, 0.25, 0.1161], ["Zn", "2e", 0.0981, 0.25, 0.627], ["O", "2e", 0.0067, 0.25, 0.3632], ["O", "2e", 0.9508, 0.25, 0.8918], ["Cl", "2e", 0.4666, 0.25, 0.7016]], "relaxed_in": "r²SCAN+rVV10", "starting_structure": "a calculated one, made by putting other elements into a structure from the Materials Project or the Crystallography Open Database and relaxing it with the learned potential PET-OMat"}, "ground_state": {"method": "r²SCAN+rVV10", "program": "dft", "energy_above_hull_meV_per_atom": 76, "magnetic_order": "none"}, "notes_on_the_results": {"notes": ["Every transition is moved up by 0.92 eV, which without the coupling would make the least direct gap 5.08 eV, as in HSE06. The coupling narrows r²SCAN's least direct gap by 0.39 eV, to 3.78 eV, which the shift makes 4.70 eV. It narrows r²SCAN's band gap by 0.32 eV, and the same change turns the 4.62 eV in HSE06 into 4.30 eV.", "The polarisations' onsets lie close together: their spread, from where one reaches 1 per μm to where all do, is 0.01 eV.", "Up to 12 eV, the mean ε₂, smoothed by 0.1 eV, has peaks of 5.1 at 5.4 eV, 5.0 at 6.6 eV and 3.5 at 10.1 eV.", "Without the coupling, by the same functional and shift, absorption would reach 1 per μm at 5.08 eV, which is 0.46 eV above its band gap of 4.62 eV; the index at 589 nm would be 2.09; the Abbe number would be 27.3; a film's efficiency would be 0.0%."]}, "run_times": {"this_property": ["r²SCAN single point, 2 runs (10 atoms): 9 s (48 k-points) and 24 s (216 k-points) on 4 vCPUs (Intel Xeon).", "r²SCAN single point with band energies, 3 runs (10 atoms, 48 k-points): from 10 s (bands at 25 k-points) to 17 s (bands at 117 k-points) on 4 vCPUs (Intel Xeon), summing to 41 s.", "HSE06 single point with band energies (10 atoms, 45 k-points, bands at 10 k-points): 24 s on 16 vCPUs (AMD EPYC).", "r²SCAN+SOC single point with band energies (10 atoms, 48 k-points, with a search for the band edges over many further k-points): 13 s on 16 vCPUs (Intel Xeon).", "r²SCAN+SOC single point with independent-particle optics (10 atoms, 96 k-points, 2,592-point k-mesh for the optics, 164 bands): 10 min on 16 vCPUs (Intel Xeon).", "r²SCAN single point with independent-particle optics (10 atoms, 96 k-points, 2,592-point k-mesh for the optics, 82 bands): 63 s on 16 vCPUs (Intel Xeon).", "r²SCAN single point with independent-particle optics (10 atoms, 90 k-points, 45-point k-mesh for the optics, 82 bands, k·p interpolation between the k-points): 38 s on 4 vCPUs (Intel Xeon).", "Together these used 3.3 vCPU-hours."]}}